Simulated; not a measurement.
{"formula": "W", "space_group": "Im-3m", "property": "sound speeds, the Debye temperature, and rough estimates of the thermal conductivity", "method": {"name": "Christoffel's equation for sound, starting from the crystal as relaxed in vdW-DF2", "program": "VASP 6.6.1", "run_in": "vdW-DF2", "by_quantity": ["Debye temperature, longitudinal speed of sound, transverse speed of sound: vdW-DF2, from the elastic constants"], "in_general": "The elastic constants, from strained cells in the ground state's own method, give the speeds and the Debye temperature. Cahill's model gives the conductivity of a glass, and Slack's formula a rough one for the crystal, with no scattering calculated and the anharmonicity guessed from Poisson's ratio. In our test on 51 measured crystals, with r²SCAN's elastic constants, Slack's was typically off by a factor of 2.6, either way. The ground state's own program gives the stresses. Our own scripts fit the elastic constants to them, and apply the published formulas."}, "values": {"longitudinal_sound_speed_of_a_polycrystal_in_km/s": 4.98, "shear_sound_speed_of_a_polycrystal_in_km/s": 2.7, "Debye_mean_of_the_sound_speeds_in_km/s": 3.01, "highest_sound_speed_in_any_direction_in_km/s": 5.03, "lowest_sound_speed_in_any_direction_in_km/s": 2.65, "acoustic_impedance_of_a_polycrystal_in_MRayl": 89.2, "Debye_temperature_from_the_elastic_constants_in_K": 349, "least_lattice_thermal_conductivity_at_300_K_by_Cahill's_model_in_W/(m_K)": 0.8, "lattice_thermal_conductivity_at_300_K_by_Slack's_formula_in_W/(m_K)": null}, "structure": {"cell": {"a": 3.241}, "sites": [["W", "2a", 0, 0, 0]], "relaxed_in": "vdW-DF2", "starting_structure": "a measured one from the Crystallography Open Database"}, "notes_on_the_results": {"notes": ["Sound, from the elastic constants by VASP's vdW-DF2: in a polycrystal 4.98 km/s lengthwise and 2.70 in shear, from a bulk modulus of 270 GPa, a shear modulus of 131 GPa and a density of 17.93 g/cm³. Its acoustic impedance is 89.2 MRayl.", "The three waves' speeds in km/s are 5.03, 2.65 and 2.65 along a. Over all directions they range from 2.65 to 5.03.", "Debye temperature: 349 K, from a mean speed of 3.01 km/s, which is over the single crystal's directions and weights the slowest waves most.", "Cahill's model gives 0.80 W/(m K) at 300 K for the conductivity that its lattice would have as a glass, which is roughly the least that it could have.", "In vdW-DF2 it is a metal, whose electrons carry and scatter heat, so Slack's estimate is left out."]}, "run_times": {"this_calculation": ["The learned potential PET-OMat, finite-difference Hessian to precondition DFT's relaxation, 2 runs (1 atom): 1 s each on 4 vCPUs (AMD EPYC).", "VASP, vdW-DF2 relaxation in a fixed cell for the elastic constants, 2 runs (1 atom, 29×29×29 k-mesh, 1 step): 57 to 67 s each on 16 vCPUs (AMD EPYC).", "Together these used 33 vCPU-minutes."]}}